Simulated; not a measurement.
{"formula": "NaGaCl3", "space_group": "P2_1/c", "property": "effective masses", "method": {"name": "r²SCAN+rVV10 without spin–orbit coupling or phonons, as the bare bands' conductivity masses, averaged over each edge's carriers at 300 K", "program": "The DFT code and BoltzTraP2 26.3.1"}, "notes": ["A carrier's mass is the harmonic mean over directions.", "The distance to the next band is the least at one k-point, among the states within 0.1 eV of the edge.", "Coordinates of k are in the reciprocal axes of the conventional cell.", "The remaining notes are on the crystal's structure and ground state.", "The gap of a halide in r²SCAN+rVV10 is typically 25 to 35% too narrow, by our tests."], "caution": "Some of these results are doubtful; see the notes after them.", "values": {"electron_mass_mₑ": 3.1, "electron_masses_by_direction_mₑ": {"along a": 1.9, "along b": 2.6, "normal to the ab plane": 15}, "electron_density_of_states_mass_mₑ": 6.8, "effective_density_of_conduction_states_at_300_K_per_cm3": 4.5e+20, "conduction_bottom_at": "near k = (0.36, 0.14, 0.02)", "distance_to_the_next_conduction_band_eV": 0.0, "hole_mass_mₑ": 3.0, "hole_masses_by_direction_mₑ": {"at 25° from the normal to the bc plane": 1.9, "along b": 3.3, "at 2° from [10−1]": 6.1}, "hole_density_of_states_mass_mₑ": 2.9, "effective_density_of_valence_states_at_300_K_per_cm3": 1.2e+20, "valence_top_at": "zone-boundary point k = (0.5, 0, 0)", "distance_to_the_next_valence_band_eV": 0.03}, "structure": {"cell": {"a": 7.15, "b": 5.932, "c": 13.219, "beta": 111.38}, "sites": [["Na", "4e", 0.1889, 0.061, 0.1613], ["Ga", "4e", 0.3596, 0.5837, 0.4305], ["Cl", "4e", 0.1401, 0.1541, 0.8151], ["Cl", "4e", 0.1522, 0.7673, 0.4945], ["Cl", "4e", 0.4652, 0.6855, 0.8277]], "relaxed_in": "r²SCAN+rVV10", "starting_structure": "a calculated one from the Open Quantum Materials Database"}, "ground_state": {"method": "r²SCAN+rVV10", "program": "dft", "energy_above_hull_meV_per_atom": 17, "magnetic_order": "none"}, "notes_on_the_results": {"notes": ["The remaining notes are on the crystal's structure and ground state.", "The crystal lies 17 meV per atom above another structure of this formula, one built by analogy with a form of LiGaBr₃, in space group P2_1/m."], "on_the_method": {"known_error": "We have no test on bands as narrow as its electrons', whose masses depend strongly on the functional, and whose real carriers often hop as small polarons, while in our tests the holes' masses of nine semiconductors were 13% off HSE06's."}}, "run_times": {"this_property": ["r²SCAN+rVV10 single point with band energies, 6 runs (20 atoms, 24 k-points): from 16 s (bands at 39 k-points) to 88 s (bands at 266 k-points) on 16 vCPUs (Intel Xeon), summing to 4.3 min.", "r²SCAN+rVV10 single point with band energies (20 atoms, 24 k-points, bands at 1 k-point): 6 s on 4 vCPUs (AMD EPYC).", "BoltzTraP2, band interpolation and Boltzmann transport (20 atoms, 4 bands, 556 irreducible k-points): 18 s on 4 vCPUs (Intel Xeon).", "Together these used 71 vCPU-minutes."]}}